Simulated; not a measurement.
{"formula": "Y3Fe2Ge3", "space_group": "Cmcm", "property": "electric field gradients and quadrupole couplings", "method": {"name": "r²SCAN", "program": "dft", "known_error": "In our tests on 74 crystals, none a known magnet or with a U, 83 quadrupole couplings lay typically 10% from the measured ones, but small ones can be far off, and in four salts with nearly degenerate d orbitals Fe's Mössbauer splittings were mostly 1.6 to 3 times too large."}, "notes": ["The gradients are for atoms at rest. Vzz is the tensor's principal value of largest size. A coupling is the size of eQVzz/h, for the isotope's tabulated quadrupole moment Q (Stone, IAEA, INDC(NDS)-0833, 2021). A site's number counts its element's sites in the structure's order.", "The gradients are those of the magnetic state, whose order, uneven filling of the orbitals or slight distortion can give a site a gradient or an asymmetry that the structure's symmetry forbids. Where it makes a site's atoms differ, the largest is given. An NQR line leaves out the hyperfine field of that order, which would split it.", "The remaining notes are on the crystal's structure and ground state.", "r²SCAN puts the magnetic metals Cr, Fe and Co too low in energy beside many of their compounds, so one that has been made can seem unstable, most of all where that element is among its competing phases.", "r²SCAN can give a metal moments that are too large, or that the real one lacks, and can choose the wrong order."], "caution": "Some of these results are doubtful; see the notes after them.", "structure": {"cell": {"a": 4.155, "b": 10.842, "c": 14.092}, "sites": [["Y", "4c", 0, 0.1403, 0.25], ["Y", "8f", 0, 0.4224, 0.114], ["Fe", "8f", 0, 0.279, 0.5831], ["Ge", "4c", 0, 0.8365, 0.25], ["Ge", "8f", 0, 0.117, 0.0415]], "relaxed_in": "r²SCAN", "starting_structure": "a guess, made by putting other elements into another crystal's structure, and relaxing or resizing it with learned potentials"}, "values": {"sites": {"Y1": {"Vzz_1e21_V_per_m2": -4.58, "asymmetry": 0.03}, "Y2": {"Vzz_1e21_V_per_m2": 0.76, "asymmetry": 0.06}, "Fe": {"Vzz_1e21_V_per_m2": 1.64, "asymmetry": 0.58}, "Ge1": {"Vzz_1e21_V_per_m2": -5.48, "asymmetry": 0.07, "Vzz_axis": "along a", "isotope": "73Ge", "quadrupole_coupling_size_MHz": 26.0, "highest_NQR_line_MHz": 4.33}, "Ge2": {"Vzz_1e21_V_per_m2": 10.4, "asymmetry": 0.02, "Vzz_axis": "at 59° to its shortest bond (to Fe)", "isotope": "73Ge", "quadrupole_coupling_size_MHz": 49.4, "highest_NQR_line_MHz": 8.23}}}, "ground_state": {"method": "r²SCAN", "program": "dft", "energy_above_hull_meV_per_atom": 77, "magnetic_order": "antiferromagnetic"}, "notes_on_the_results": {"notes": ["By Löwdin's projections, Ge1's p orbital along the axis of Vzz holds 1.16 electrons, and the two across it 1.13 each on average; Ge2's p orbital along the axis of Vzz holds 0.97 electrons, and the two across it 1.18 each on average. These counts move charge from anions to cations, so they compare only between sites with like neighbours, and to about 0.03 electron. In our tests such counts followed large changes of a gradient, but not always those of about 10%.", "At Y1, Y2 and Fe, a coarser mesh of k-points may change the gradient by up to a quarter, or by 0.04 × 10²¹ V/m² where it is small."]}, "run_times": {"this_property": ["r²SCAN single point with electric field gradients, 2 runs (16 atoms, spin-polarised): 2.1 min (288 k-points) and 4.7 min (648 k-points) on 16 vCPUs (Intel Xeon).", "r²SCAN single point (16 atoms, 288 k-points, spin-polarised): 2.4 min on 16 vCPUs (Intel Xeon).", "Together these used 2.5 vCPU-hours."]}}